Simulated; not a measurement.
{"formula": "Sb2Te5", "space_group": "C2/m", "property": "shifts of the vibrations at Γ with pressure", "method": {"name": "harmonic modes at Γ, from force constants by displacements in r²SCAN+rVV10, in cells with 2% less and more volume, with the shape and atoms relaxed", "program": "The DFT code, with our own scripts for the modes and their slopes", "known_error": "In our tests on 14 insulators without moments, half of 62 measured slopes, all under 10 cm⁻¹ per GPa, were met within 0.4, and nine in ten within 1.1."}, "notes": ["A Grüneisen parameter is −d ln ν/d ln V, and a slope is that times the frequency over the bulk modulus, both at zero pressure and 0 K.", "Under 50 cm⁻¹ neither a Grüneisen parameter nor a slope counts as a value, since a small error in the forces can change them much.", "In our tests, two codes' Grüneisen parameters differed by up to 0.15 for lines above 170 cm⁻¹, and mostly by up to 0.4 for those from 90 to 150, and none under 90 was compared. For a line near 90 cm⁻¹ that pressure softens fast, they were −5.9 and −4.4.", "Polar modes are taken at their transverse frequencies.", "The cell's angles change too, so the axes' changes needn't add up to the volume's.", "Wavevectors q are in the reciprocal axes of the conventional cell.", "The values leave out spin–orbit coupling.", "The remaining notes are on the crystal's structure and ground state.", "Without spin–orbit coupling, a narrow gap in r²SCAN+rVV10 of a compound of Sb, Te, Hg or Tl can be too wide as well as too narrow.", "With spin–orbit coupling a gap in r²SCAN+rVV10 is usually too narrow, so it needn't be nearer the real one than the gap without."], "caution": "Some of these results are doubtful; see the notes after them.", "values": {"highest_mode_slope_cm-1_per_GPa": -5.5, "highest_mode_gruneisen_parameter": -0.17, "least_gruneisen_parameter_of_modes_from_50_cm-1": -1.0, "modes": [{"frequency_cm-1": 36, "symmetry": "Bg", "allowed_in": "Raman", "gruneisen_parameter": null, "slope_cm-1_per_GPa": null, "kinetic_energy_and_motion": "Sb 53%, Te 47%"}, {"frequency_cm-1": 37, "symmetry": "Ag", "allowed_in": "Raman", "gruneisen_parameter": null, "slope_cm-1_per_GPa": null, "kinetic_energy_and_motion": "Sb 54%, Te 46%"}, {"frequency_cm-1": 38, "symmetry": "Bu", "allowed_in": "infrared", "gruneisen_parameter": null, "slope_cm-1_per_GPa": null, "kinetic_energy_and_motion": "Te 87%"}, {"frequency_cm-1": 47, "symmetry": "Au", "allowed_in": "infrared", "gruneisen_parameter": null, "slope_cm-1_per_GPa": null, "kinetic_energy_and_motion": "Te 76%, Sb 24%"}, {"frequency_cm-1": 57, "symmetry": "Ag", "allowed_in": "Raman", "gruneisen_parameter": 1.8, "slope_cm-1_per_GPa": 18.1, "kinetic_energy_and_motion": "Te 63%, Sb 37%"}, {"frequency_cm-1": 60, "symmetry": "Bu", "allowed_in": "infrared", "gruneisen_parameter": -0.6, "slope_cm-1_per_GPa": -6.2, "kinetic_energy_and_motion": "Te 53%, Sb 47%"}, {"frequency_cm-1": 77, "symmetry": "Au", "allowed_in": "infrared", "gruneisen_parameter": 0.8, "slope_cm-1_per_GPa": 10.3, "kinetic_energy_and_motion": "Te 99%; stretches Te–Te"}, {"frequency_cm-1": 83, "symmetry": "Bu", "allowed_in": "infrared", "gruneisen_parameter": 0.0, "slope_cm-1_per_GPa": 0.0, "kinetic_energy_and_motion": "Te 93%"}, {"frequency_cm-1": 84, "symmetry": "Ag", "allowed_in": "Raman", "gruneisen_parameter": 1.1, "slope_cm-1_per_GPa": 15.8, "kinetic_energy_and_motion": "Te 99%"}, {"frequency_cm-1": 97, "symmetry": "Bg", "allowed_in": "Raman", "gruneisen_parameter": -0.3, "slope_cm-1_per_GPa": -5.2, "kinetic_energy_and_motion": "Te 100%"}, {"frequency_cm-1": 103, "symmetry": "Ag", "allowed_in": "Raman", "gruneisen_parameter": -0.7, "slope_cm-1_per_GPa": -13.5, "kinetic_energy_and_motion": "Te 83%, Sb 17%"}, {"frequency_cm-1": 109, "symmetry": "Bu", "allowed_in": "infrared", "gruneisen_parameter": -1.0, "slope_cm-1_per_GPa": -19.3, "kinetic_energy_and_motion": "Te 94%"}, {"frequency_cm-1": 140, "symmetry": "Bg", "allowed_in": "Raman", "gruneisen_parameter": -0.5, "slope_cm-1_per_GPa": -13.1, "kinetic_energy_and_motion": "Te 53%, Sb 47%; stretches Sb–Te"}, {"frequency_cm-1": 140, "symmetry": "Au", "allowed_in": "infrared", "gruneisen_parameter": -0.4, "slope_cm-1_per_GPa": -10.9, "kinetic_energy_and_motion": "Te 53%, Sb 47%; stretches Sb–Te"}, {"frequency_cm-1": 141, "symmetry": "Ag", "allowed_in": "Raman", "gruneisen_parameter": -0.8, "slope_cm-1_per_GPa": -19.5, "kinetic_energy_and_motion": "Te 66%, Sb 34%; stretches Sb–Te"}, {"frequency_cm-1": 166, "symmetry": "Bu", "allowed_in": "infrared", "gruneisen_parameter": -0.2, "slope_cm-1_per_GPa": -5.8, "kinetic_energy_and_motion": "Te 82%, Sb 18%; stretches Te–Te"}, {"frequency_cm-1": 183, "symmetry": "Bu", "allowed_in": "infrared", "gruneisen_parameter": -0.28, "slope_cm-1_per_GPa": -8.9, "kinetic_energy_and_motion": "Sb 52%, Te 48%; stretches Sb–Te"}, {"frequency_cm-1": 185, "symmetry": "Ag", "allowed_in": "Raman", "gruneisen_parameter": -0.17, "slope_cm-1_per_GPa": -5.5, "kinetic_energy_and_motion": "Sb 57%, Te 43%; stretches Sb–Te"}], "bulk_modulus_GPa": 5.7, "percent_change_of_axes_for_1_percent_of_volume": {"a": 0.43, "b": -0.01, "c": 0.34}}, "structure": {"cell": {"a": 15.301, "b": 4.145, "c": 9.238, "beta": 110.61}, "sites": [["Sb", "4i", 0.3756, 0, 0.6731], ["Te", "2a", 0, 0, 0], ["Te", "4i", 0.1339, 0, 0.5429], ["Te", "4i", 0.4239, 0, 0.1633]], "relaxed_in": "r²SCAN+rVV10", "starting_structure": "a calculated one from the Open Quantum Materials Database"}, "ground_state": {"method": "r²SCAN+rVV10", "program": "dft", "energy_above_hull_meV_per_atom": 109, "magnetic_order": "none"}, "notes_on_the_results": {"notes": ["Its harmonic spectrum, by frozen waves, has a mode of 7i cm⁻¹ at the zone-boundary point q = (1, 0, 0), so the crystal may distort at 0 K, and all of this is for the undistorted structure."]}, "run_times": {"this_property": ["r²SCAN+rVV10 relaxation in a fixed cell, 7 runs (7 atoms, 144 k-points): from 10 s (3 steps) to 18 s (5 steps) on 16 vCPUs (AMD EPYC), summing to 95 s.", "r²SCAN+rVV10 finite-difference Γ-point phonons with their ground state, 4 runs (7 atoms): from 2.8 min (144 k-points) to 11 min (588 k-points) on 16 vCPUs (Intel Xeon), summing to 28 min.", "Together these used 8.0 vCPU-hours."]}}